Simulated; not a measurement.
{"formula": "Be2GeSiN4", "space_group": "I-4", "property": "surface energy and band edges", "of": {"face": "(1 1 2)", "terminations": ["Be2GeSi, with 4 N at 0.59 Å beneath it as cut", "4 N, with Be2GeSi at 0.59 Å beneath it as cut"]}, "method": {"name": "r²SCAN on a slab", "program": "dft"}, "notes": ["The cut breaks 6.8 Be–N (1.76 to 1.78 Å), 3.4 Ge–N (1.85 Å) and 3.4 Si–N (1.75 Å) bonds per nm², for the two new faces together.", "The slab's two sides differ, so its energy and stress are their means, and any pair of numbers is in the order of the terminations.", "The slab is bare and stoichiometric. A learned potential (PET-OMat) chose its cut.", "The remaining notes are on the crystal's structure and ground state.", "The gap in r²SCAN is typically 20 to 30% too narrow, by our tests."], "caution": "Some of these results are doubtful; see the notes after them.", "structure": {"cell": {"a": 4.115, "c": 8.267}, "sites": [["Be", "2a", 0, 0, 0], ["Be", "2c", 0, 0.5, 0.25], ["Ge", "2b", 0, 0, 0.5], ["Si", "2d", 0, 0.5, 0.75], ["N", "8g", 0.2377, 0.2441, 0.8704]], "relaxed_in": "r²SCAN", "starting_structure": "a calculated one from the Open Quantum Materials Database", "slab": {"atoms": 64, "thickness_A": 19.0, "surface_cell": {"a": 5.05, "b": 5.82, "gamma": 90.0}}}, "values": {"mean_surface_energy_J_per_m2": null, "ionisation_energy_eV": null, "electron_affinity_eV": null}, "ground_state": {"method": "r²SCAN", "program": "dft", "energy_above_hull_meV_per_atom": 7, "magnetic_order": "none"}, "notes_on_the_results": {"notes": ["As cut, the slab has an electric field inside, from a polar cut or from charge that passes between its sides, and it wasn't relaxed. Another termination of this face needn't have one. Such a field tilts a slab's levels, and makes its energy depend on its thickness. So its figures are unreliable, and none is given as a value."], "on_the_method": {"known_error": "None applies, since it gives no value."}}, "run_times": {"this_property": ["The learned potential PET-OMat, first guess at the structure, which DFT may not use (8 atoms): 9 s on 4 vCPUs (Intel Xeon).", "The learned potential PET-OMat, screening and relaxations of candidate slabs, 5 runs (at most 128 atoms): from 48 s (1 face) to 8.4 min (14 faces) on 16 vCPUs, summing to 13 min.", "r²SCAN single point, 25 runs: from 14 s (40 atoms, 25 k-points, cell with vacuum) to 8.0 min (128 atoms, 64 k-points, cell with vacuum) on 16 vCPUs, summing to 34 min.", "r²SCAN single point, 11 runs: from 6 s (8 atoms, 144 k-points) to 40 s (64 atoms, 10 k-points, cell with vacuum) on 4 vCPUs, summing to 3.1 min.", "r²SCAN relaxation in a fixed cell (32 atoms, 16 k-points, cell with vacuum, 5 steps): 4 s on one H100 GPU.", "r²SCAN relaxation in a fixed cell, 3 runs (cell with vacuum, 5 steps): from 19 s (64 atoms, 8 k-points) to 53 s (96 atoms, 8 k-points) on 16 vCPUs (AMD EPYC), summing to 99 s.", "r²SCAN single point with band energies, 2 runs (cell with vacuum): 42 s (48 atoms, 16 k-points, bands at 38 k-points) and 97 s (96 atoms, 10 k-points, bands at 26 k-points) on 16 vCPUs (AMD EPYC).", "r²SCAN single point with band energies, 2 runs (8 atoms, bands at 1 k-point): 6 s (75 k-points) and 7 s (5×5×5 k-mesh) on 4 vCPUs (AMD EPYC).", "HSE06 single point with band energies (8 atoms, 75 k-points, bands at 1 k-point): 5 s on 16 vCPUs (AMD EPYC).", "HSE06 single point, 2 runs (cell with vacuum): 1.8 min (32 atoms, 9 k-points) and 10 min (64 atoms, 6 k-points) on 16 vCPUs (AMD EPYC).", "Together these used 17 vCPU-hours and 4 s of an H100.", "These runs were for 8 cuts of its faces together."]}}